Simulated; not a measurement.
{"formula": "CaMnGa4", "space_group": "Pmma", "property": "magnetic moments under pressure", "method": {"name": "r²SCAN, from cells of slightly less and more volume with the shape and atoms relaxed, at 0 K", "program": "dft", "known_error": "In our tests of r²SCAN on three strongly magnetic metals, the net moment's fall with pressure was within 12% of the measured one in two of them, but three times too small in YFe₂, and in 29 crystals whose d ln m/d ln V was 1 or more, another meta-GGA found no magnetic order in half, and typically differed by a factor of two in the rest."}, "notes": ["The remaining notes are on the crystal's structure and ground state.", "r²SCAN can give a metal moments that are too large, or that the real one lacks, and can choose the wrong order."], "values": {"log_moment_slope_with_log_volume": 1.18, "hydrostatic_bulk_modulus_GPa": 55.4}, "structure": {"cell": {"a": 7.8, "b": 3.995, "c": 6.997}, "sites": [["Ca", "2e", 0.25, 0, 0.3738], ["Mn", "2e", 0.25, 0, 0.8016], ["Ga", "2a", 0, 0, 0], ["Ga", "2f", 0.25, 0.5, 0.0479], ["Ga", "4j", 0.063, 0.5, 0.6864]], "relaxed_in": "r²SCAN", "starting_structure": "a calculated one from the Alexandria database"}, "ground_state": {"method": "r²SCAN", "program": "dft", "energy_above_hull_meV_per_atom": 118, "magnetic_order": "antiferromagnetic"}, "notes_on_the_results": {"notes": ["With 2% less and more volume (steps of 0.02 in ln V), and the shape and atoms relaxed, in the same magnetic order, the pressure changes by +1.19 and −1.02 GPa, which is a bulk modulus of 55.4 GPa. Each 1% of volume changes a by 0.18%, b by 0.43% and c by 0.39%.", "The integral of the spin density's size, which is 0.62 μB per atom, changes by −2.33% when squeezed and by +2.39% when stretched, so d ln m/d ln V is 1.18."]}, "run_times": {"this_property": ["r²SCAN relaxation in a fixed cell, 8 runs (24 atoms, 200 k-points, spin-polarised): from 67 s (3 steps) to 3.6 min (5 steps) on 16 vCPUs (Intel Xeon), summing to 13 min."]}}